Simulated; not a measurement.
{"formula": "Li2PdSb", "space_group": "F-43m", "property": "surface energy and work function", "of": {"face": "(1 1 0)", "termination": "Li2PdSb, with Li2PdSb at 2.24 Å beneath it as cut"}, "method": {"name": "r²SCAN on a slab", "program": "dft", "known_error": "In our r²SCAN tests, work functions were 0.2 eV too low on average and up to 0.7 (37 faces of 16 crystals), and five elements' mean surface energies within 21% of measurement; compounds' are untested."}, "notes": ["The surface stress is rough: in our test on one face of a metal, it went from 0.8 to 1.9 N/m with the mesh and the thickness.", "The cut breaks 21.1 Li–Pd (2.75 to 3.17 Å), 21.1 Li–Sb (2.75 to 3.17 Å), 7.0 Li–Li (2.75 Å) and 7.0 Pd–Sb (2.75 Å) bonds per nm², for the two new faces together.", "The slab is bare and stoichiometric. A learned potential (PET-OMat) chose its cut and starting positions, from which r²SCAN relaxed it. A reconstruction may have been missed, and no other thickness was tried.", "The values leave out spin–orbit coupling."], "values": {"surface_energy_J_per_m2": 0.76, "work_function_eV": 4.12, "tensile_surface_stress_averaged_over_directions_N_per_m": -0.1, "outer_atoms_move_out_from_slab_middle_A": {"Li": -0.02, "Sb": 0.13, "Pd": -0.34}}, "structure": {"cell": {"a": 6.343}, "sites": [["Li", "4a", 0, 0, 0], ["Li", "4c", 0.25, 0.25, 0.25], ["Pd", "4b", 0.5, 0.5, 0.5], ["Sb", "4d", 0.75, 0.75, 0.75]], "relaxed_in": "r²SCAN", "starting_structure": "a calculated one from the Materials Project", "slab": {"atoms": 28, "thickness_A": 15.7, "surface_cell": {"a": 4.49, "b": 6.34, "gamma": 90.0}}}, "ground_state": {"method": "r²SCAN", "program": "dft", "energy_above_hull_meV_per_atom": 0, "magnetic_order": "none"}, "run_times": {"this_property": ["The learned potential PET-OMat, first guess at the structure, which DFT may not use (4 atoms): 8 s on 4 vCPUs (AMD EPYC).", "The learned potential PET-OMat, screening and relaxations of candidate slabs, 3 runs (at most 112 atoms): from 20 s (1 face) to 1.8 min (8 faces) on 16 vCPUs (AMD EPYC), summing to 2.6 min.", "r²SCAN relaxation in a fixed cell, 5 runs (cell with vacuum, 4 steps): from 9 s (16 atoms, 81 k-points) to 55 s (40 atoms, 45 k-points) on 16 vCPUs (AMD EPYC), summing to 2.3 min.", "r²SCAN single point, 6 runs: from 11 s (16 atoms, 169 k-points, cell with vacuum) to 82 s (8 atoms, 1,911 k-points) on 16 vCPUs, summing to 4.0 min.", "r²SCAN single point, 4 runs: from 69 s (4 atoms, 3,042 k-points) to 2.3 min (4 atoms, 3,393 k-points) on 4 vCPUs (Intel Xeon), summing to 6.8 min.", "Together these used 2.8 vCPU-hours.", "These runs were for 5 cuts of its faces together."]}}